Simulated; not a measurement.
{"material": "I4/mcm Nb₅Si₃(100) on I4/mcm Fe₂B(001)", "family": "joints between two conductors", "design": {"substrate": "Fe2B", "film": "Nb5Si3", "fit": 1}, "method": "One abrupt interface between two stoichiometric slabs in vacuum, at 0 K, with the film strained to the substrate. Indices are on the axes of each space group's standard setting. Each crystal was relaxed beforehand in r²SCAN+rVV10 in VASP. The learned potential PET-MAD ranked its faces and endings, and with D3 chose the arrangement, and but for magnetic metals and some other magnets set the film's thinning and inner displacements and each slab's far face, which DFT holds as they are. r²SCAN+rVV10 in our DFT code (PAW, 480 eV, dipole correction) relaxed up to 6 Å on each side of the interface, and the same atoms of each slab alone, for up to three pairs of endings. The values are those of the pair with the highest work of separation less the cost of its two cuts, which is the potential's less what the bare slabs gain in DFT.", "check_against_measurements": {"summary": "The works were compared with published values for 30 pairs. The 6 pairs of solid elements, whose values rest on estimated surface energies, were 0.27 J/m² off (root mean square), but the 24 of a metal on a carbide, nitride or boride, mostly measured as liquid drops and then raised by 28% (the median by which the solid metals' calculated surface energies exceed their liquids' measured surface tensions), were 1.3 J/m² too high on average, and their differences hardly beat predicting none (1.15 against 1.26 J/m²). The work functions of 41 faces, nearly all of elements, were 0.31 eV off, and 0.11 eV too low on average. Works between other compounds, and the distance, are unchecked. About a fifth of the library was added after this comparison: most of its magnets, ordered alloys and semimetals, every crystal of over 24 atoms, and those with Pr, Nd or a noble gas.", "properties": {"work of separation": {"bar": "missed, with an error in a change of 1.18 J/m², against a bar of 0.45 and 1.44 for predicting no change", "least_change_taken_as_resolved": "1.45 J/m²"}, "contact potential": {"bar": "missed, with an error in a change of 0.41 eV, against a bar of 0.30 and 0.82 for predicting no change", "least_change_taken_as_resolved": "0.45 eV"}}}, "warnings": ["Nothing tests how far the two crystals would react in time, or whether this interface could be grown. Other faces, endings or oxygen contents can give very different values."], "substrate": {"formula": "Fe2B", "space_group": "I4/mcm", "lattice_lengths_A": [5.081, 5.081, 4.226], "face": "(001)", "cells_in_the_ending": 1, "outer_planes_before_relaxing": "B₂, Fe₄ at 1.1 Å, B₂ at 2.1 Å", "on_the_relaxed_bare_face": "each element's outermost atom lies at a depth of 0.0 Å for B and 0.7 Å for Fe", "bare_work_function_eV": 5.44}, "film": {"formula": "Nb5Si3", "space_group": "I4/mcm", "lattice_lengths_A": [10.031, 10.031, 5.051], "face": "(100)", "cells_in_the_ending": 1, "outer_planes_before_relaxing": "Si₂, Nb₂ at 0.5 Å, Nb₂ at 1.2 Å, Si₂ at 1.7 Å", "on_the_relaxed_bare_face": "each element's outermost atom lies at a depth of 0.0 Å for Si and 0.7 Å for Nb", "note": "The lattice lengths are the unstrained crystal's, and the bare levels the strained film's.", "bare_work_function_eV": 4.57}, "fit": "1 cell of Nb₅Si₃(100) on 2 of Fe₂B(001), with [001] along [010], in 51.6 Å² and 120 atoms; the film is strained by +1.3% and +0.6% in the plane and −0.4% along its normal", "values": {"work_of_separation_J_per_m2": 4.41, "shortest_distance_across_A": 2.09, "contact_potential_eV": -0.88}, "standard_errors": {}, "definitions": {"work_of_separation_J_per_m2": "The energy to part the interface into two relaxed slabs, with the film still strained.", "shortest_distance_across_A": "The shortest distance between an atom of the substrate and one of the film.", "contact_potential_eV": "The film's work function less the substrate's, on the bare faces that join."}, "search": ["the learned potential PET-MAD, with D3's dispersion, relaxed 72 placings of 9 pairs of endings, and has a work of separation of 5.85 J/m² for this one", "Fe₂B ends, before relaxing and in one cell of its face, in B₂, Fe₄ at 1.1 Å, B₂ at 2.1 Å", "Nb₅Si₃ ends, before relaxing and in one cell of its face, in Si₂, Nb₂ at 0.5 Å, Nb₂ at 1.2 Å, Si₂ at 1.7 Å", "the potential has no spin, and was given Cr in place of Fe", "in the search, ferromagnetic Fe₂B kept its bulk's structure throughout"], "other_endings": ["in the same DFT with Nb₅Si₃ ending in Nb₂, Nb₂Si₂ at 0.8 Å, Nb₂ at 1.5 Å, Si₂ at 2.4 Å, which ranks 0.17 J/m² behind: contact potential −1.41 eV and work of separation 4.25 J/m², with a bare work function of 4.03 eV for Nb₅Si₃ and Si–B nearest across (its joined cell's furthest atom, of Nb, moved 0.33 Å)", "in the same DFT with Fe₂B ending in B, Fe₄ at 1.1 Å, B₂ at 2.1 Å (the cut goes through a plane of B₂, and leaves it partly filled, with B), which ranks 0.46 J/m² behind: contact potential −0.71 eV and work of separation 4.34 J/m², with a bare work function of 5.28 eV for Fe₂B and Si–B nearest across (its joined cell's furthest atom, of Si, moved 0.82 Å)"], "bonding": "shortest distance across 2.09 Å (Si–B, the film's atom first); contacts within 1.17 times their covalent radii and 0.7 Å of both atoms' shortest: Si–B 7.7 per nm² at 2.09–2.28 Å, Si–Fe 11.6 per nm² at 2.28–2.51 Å, Nb–B 15.5 per nm² at 2.41–2.73 Å, Nb–Fe 19.4 per nm² at 2.75–2.96 Å", "structure": {"cell_A": [[5.081, 0.0, 0.0], [0.0, 10.162, 0.0], [0.0, 0.0, 40.32]], "symbols": "Fe Fe Fe Fe B B Fe Fe Fe Fe B B Fe Fe Fe Fe B B Fe Fe Fe Fe B B Fe Fe Fe Fe B B Fe Fe Fe Fe B B Fe Fe Fe Fe B B Fe Fe Fe Fe B B Fe Fe Fe Fe B B Fe Fe Fe Fe B B Fe Fe Fe Fe B B Fe Fe Fe Fe B B Nb Nb Nb Nb Si Si Nb Nb Si Si Nb Nb Nb Nb Si Si Nb Nb Nb Nb Si Si Nb Nb Si Si Nb Nb Nb Nb Si Si Nb Nb Nb Nb Si Si Nb Nb Si Si Nb Nb Nb Nb Si Si", "substrate_atoms": 72, "positions_from_the_learned_potential_A": [[1.69, 0.85, 7.09], [3.39, 4.23, 7.09], [4.23, 1.69, 7.09], [0.85, 3.39, 7.09], [0.0, 0.0, 8.15], [2.54, 2.54, 8.15], [4.23, 3.39, 9.2], [0.85, 1.69, 9.2], [1.69, 4.23, 9.2], [3.39, 0.85, 9.2], [2.54, 2.54, 10.26], [0.0, 0.0, 10.26], [1.69, 0.85, 11.32], [3.39, 4.23, 11.32], [4.23, 1.69, 11.32], [0.85, 3.39, 11.32], [0.0, 5.08, 12.37], [2.54, 2.54, 12.37], [4.23, 3.39, 13.43], [0.85, 1.69, 13.43], [1.69, 4.23, 13.43], [3.39, 0.85, 13.43], [2.54, 2.54, 14.48], [0.0, 5.08, 14.48], [1.69, 0.85, 15.54], [3.39, 4.23, 15.54], [4.23, 1.69, 15.54], [0.85, 3.39, 15.54], [0.0, 5.08, 16.6], [2.54, 2.54, 16.6], [4.23, 3.39, 17.65], [0.85, 1.69, 17.65], [1.69, 4.23, 17.65], [3.39, 0.85, 17.65], [2.54, 2.54, 18.71], [0.0, 5.08, 18.71], [1.69, 5.93, 7.09], [3.39, 9.31, 7.09], [4.23, 6.77, 7.09], [0.85, 8.47, 7.09], [0.0, 5.08, 8.15], [2.54, 7.62, 8.15], [4.23, 8.47, 9.2], [0.85, 6.77, 9.2], [1.69, 9.31, 9.2], [3.39, 5.93, 9.2], [2.54, 7.62, 10.26], [0.0, 5.08, 10.26], [1.69, 5.93, 11.32], [3.39, 9.31, 11.32], [4.23, 6.77, 11.32], [0.85, 8.47, 11.32], [0.0, 10.16, 12.37], [2.54, 7.62, 12.37], [4.23, 8.47, 13.43], [0.85, 6.77, 13.43], [1.69, 9.31, 13.43], [3.39, 5.93, 13.43], [2.54, 7.62, 14.48], [0.0, 10.16, 14.48], [1.69, 5.93, 15.54], [3.39, 9.31, 15.54], [4.23, 6.77, 15.54], [0.85, 8.47, 15.54], [0.0, 10.16, 16.6], [2.54, 7.62, 16.6], [4.23, 8.47, 17.65], [0.85, 6.77, 17.65], [1.69, 9.31, 17.65], [3.39, 5.93, 17.65], [2.54, 7.62, 18.71], [0.0, 10.16, 18.71], [3.33, 6.15, 33.23], [0.79, 1.48, 33.23], [2.06, 8.89, 32.58], [4.59, 8.9, 32.59], [2.06, 3.81, 32.82], [4.6, 3.81, 32.82], [3.33, 1.6, 31.92], [0.79, 6.02, 31.91], [3.33, 7.23, 30.97], [0.78, 0.4, 30.97], [3.33, 4.58, 30.53], [0.79, 3.04, 30.53], [0.78, 8.12, 29.85], [3.32, 9.67, 29.85], [0.78, 5.47, 29.33], [3.32, 2.15, 29.33], [0.79, 0.95, 28.44], [3.32, 6.67, 28.44], [4.59, 3.81, 27.68], [2.05, 3.81, 27.68], [4.59, 8.89, 27.68], [2.05, 8.89, 27.68], [0.78, 6.67, 26.92], [3.33, 0.95, 26.92], [0.79, 2.15, 26.04], [3.32, 5.48, 26.04], [0.78, 9.67, 25.49], [3.32, 8.11, 25.49], [3.32, 3.03, 24.87], [0.78, 4.59, 24.87], [3.3, 0.4, 24.34], [0.77, 7.22, 24.34], [3.32, 6.01, 23.49], [0.78, 1.61, 23.48], [2.02, 8.89, 22.72], [4.56, 8.89, 22.72], [2.09, 3.82, 22.67], [4.63, 3.81, 22.67], [3.33, 1.59, 21.97], [0.79, 6.03, 21.97], [3.3, 7.15, 21.06], [0.76, 0.48, 21.06], [3.5, 4.41, 20.33], [0.96, 3.21, 20.33], [0.63, 8.18, 19.99], [3.17, 9.6, 19.99], [1.68, 5.84, 19.56], [4.22, 1.78, 19.56]], "relaxed_positions_A": [[1.69, 0.85, 7.09], [3.39, 4.23, 7.09], [4.23, 1.69, 7.09], [0.85, 3.39, 7.09], [0.0, 0.0, 8.15], [2.54, 2.54, 8.15], [4.23, 3.39, 9.2], [0.85, 1.69, 9.2], [1.69, 4.23, 9.2], [3.39, 0.85, 9.2], [2.54, 2.54, 10.26], [0.0, 0.0, 10.26], [1.69, 0.85, 11.32], [3.39, 4.23, 11.32], [4.23, 1.69, 11.32], [0.85, 3.39, 11.32], [0.0, 5.08, 12.37], [2.54, 2.54, 12.37], [4.23, 3.39, 13.43], [0.85, 1.69, 13.43], [1.69, 4.23, 13.43], [3.39, 0.85, 13.43], [2.54, 2.55, 14.47], [0.0, 5.07, 14.47], [1.68, 0.87, 15.55], [3.4, 4.24, 15.56], [4.24, 1.71, 15.54], [0.86, 3.39, 15.56], [0.0, 5.08, 16.62], [2.55, 2.55, 16.62], [4.28, 3.36, 17.67], [0.89, 1.64, 17.77], [1.74, 4.26, 17.67], [3.39, 0.85, 17.6], [2.54, 2.61, 18.53], [-0.0, 5.01, 18.53], [1.69, 5.93, 7.09], [3.39, 9.31, 7.09], [4.23, 6.77, 7.09], [0.85, 8.47, 7.09], [0.0, 5.08, 8.15], [2.54, 7.62, 8.15], [4.23, 8.47, 9.2], [0.85, 6.77, 9.2], [1.69, 9.31, 9.2], [3.39, 5.93, 9.2], [2.54, 7.62, 10.26], [0.0, 5.08, 10.26], [1.69, 5.93, 11.32], [3.39, 9.31, 11.32], [4.23, 6.77, 11.32], [0.85, 8.47, 11.32], [0.0, 10.16, 12.37], [2.54, 7.62, 12.37], [4.23, 8.47, 13.43], [0.85, 6.77, 13.43], [1.69, 9.31, 13.43], [3.39, 5.93, 13.43], [2.54, 7.62, 14.48], [-0.0, 10.16, 14.48], [1.7, 5.92, 15.54], [3.37, 9.32, 15.53], [4.22, 6.75, 15.55], [0.83, 8.46, 15.53], [-0.01, 10.16, 16.58], [2.53, 7.62, 16.58], [4.2, 8.46, 17.61], [0.85, 6.78, 17.6], [1.66, 9.32, 17.61], [3.43, 5.98, 17.77], [2.53, 7.72, 18.59], [-0.01, 10.07, 18.59], [3.33, 6.15, 33.22], [0.79, 1.48, 33.22], [2.06, 8.89, 32.58], [4.59, 8.9, 32.58], [2.06, 3.81, 32.81], [4.6, 3.81, 32.81], [3.33, 1.61, 31.91], [0.79, 6.02, 31.91], [3.33, 7.23, 30.97], [0.78, 0.4, 30.97], [3.33, 4.58, 30.52], [0.79, 3.05, 30.52], [0.78, 8.12, 29.84], [3.32, 9.67, 29.84], [0.78, 5.47, 29.33], [3.33, 2.15, 29.33], [0.79, 0.95, 28.44], [3.32, 6.67, 28.43], [4.6, 3.81, 27.67], [2.06, 3.81, 27.68], [4.6, 8.89, 27.67], [2.05, 8.89, 27.67], [0.78, 6.67, 26.91], [3.33, 0.95, 26.91], [0.79, 2.15, 26.03], [3.32, 5.48, 26.03], [0.78, 9.67, 25.48], [3.33, 8.11, 25.48], [3.33, 3.03, 24.87], [0.79, 4.59, 24.86], [3.31, 0.4, 24.34], [0.77, 7.22, 24.34], [3.34, 6.0, 23.47], [0.8, 1.62, 23.47], [2.01, 8.89, 22.7], [4.55, 8.89, 22.7], [2.1, 3.82, 22.64], [4.64, 3.8, 22.64], [3.33, 1.57, 21.95], [0.79, 6.05, 21.95], [3.3, 7.15, 21.05], [0.76, 0.48, 21.05], [3.53, 4.45, 20.3], [0.99, 3.17, 20.29], [0.61, 8.17, 19.96], [3.15, 9.61, 19.96], [1.64, 5.84, 19.52], [4.18, 1.79, 19.52]], "largest_force_eV_per_A": 0.046}, "run_times": ["structure search with the learned potential PET-MAD and D3 (120 atoms): 434 s on 16 vCPUs (AMD EPYC).", "r²SCAN+rVV10 relaxation of a slab in our DFT code, 7 runs (48 to 120 atoms): 32 to 934 s each on 16 vCPUs (AMD EPYC).", "r²SCAN+rVV10 single point of a slab in our DFT code, 3 runs (120 atoms): 251 to 520 s each on 60 vCPUs (AMD EPYC, Intel Xeon).", "r²SCAN+rVV10 single point of a slab in our DFT code, 4 runs (48 to 72 atoms): 38 to 149 s each on 16 vCPUs (AMD EPYC)."]}